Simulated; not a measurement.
{"material": "amorphous Al₀.₆Ti₀.₄O₁.₇ on monolayer MoTe₂", "family": "amorphous insulators on monolayer channels", "design": {"channel": "MoTe2", "host": "Al", "guest": "Ti", "share": 0.4, "nitrogen": 0}, "what": "one periodic stack of amorphous Al₀.₆Ti₀.₄O₁.₇ and monolayer MoTe₂, with two interfaces", "formula": "Al34Mo12Ti23H8O101Te24", "method": "A stack is periodic, with one perfect trigonal prismatic sheet of 12 formula units between the two faces of a film of the insulator. The film was melted and quenched alone by the learned potential PET-MAD, with every mass set to 25 u, and four hydrogens on each face, which extra anions balance (two H₂O in an oxide). Restraints kept it within 21 Å, the anions apart, and each hydrogen on an anion near its face. That potential, with D3's dispersion, laid the sheet on the film and set the stack's height. Then r²SCAN+rVV10 relaxed its atoms for up to about eight steps at Γ, and r²SCAN at one other k-point lined up the sheet and the film's middle by the potentials at their atoms. The insulator's edges are medians over 6 cells of the glass alone, which PET-MAD quenched and r²SCAN relaxed. They are from PBE0 with 1/ε∞ of exact exchange, in one snapshot of PET-MAD's zero-point and 300 K vibrations. The sheet is cut from the 2H crystal, as r²SCAN+rVV10 relaxes that. Its edges are the free sheet's in HSE06, each moved as spin–orbit coupling moves r²SCAN's. The code is our DFT code, but for the crystal, the spin–orbit shifts and the glass's ε∞, which are VASP's.", "check_against_measurements": {"summary": "This method failed its check, against 20 barriers for holes by photoemission on MoS₂ and WS₂ of one or more layers. A change of insulator was 1.31 eV off (root mean square), where 0.5 was allowed and predicting no change gives 1.28. The values were 1.0 eV off, and the worst, one each of TiO₂ and ZnO, 2.5 eV. Three changes of channel on silica were 0.95 eV off, against 0.57. Six conduction edges by internal photoemission were from 0.4 eV too low to 1.4 eV too high. These figures are from before hydrogen was tethered to the anions in the melt. The channel's gap, which the barrier for electrons subtracts, is unchecked, as are the density, the permittivity and the bonds.", "properties": {}}, "caveats": ["The barriers rest on the dipoles of the film's faces, which the potential and the assumed amount of hydrogen set, and the standard errors leave that out. The potential feels no long-range field, and nothing keeps a film unpolarised. So a stack's barriers are for the film's middle, between faces whose own can differ by 2 eV. An insulator that is grown on a sheet may meet it quite differently, and its screening of the sheet's gap isn't included.", "A stack has a gap if r²SCAN gives it over 0.3 eV at its one k-point. The others are averaged in, and the mean is unsound if they are the majority.", "By our own rule, a cell is partly crystallised if its cations' strongest Bragg peak is over half a perfect crystal's. Glassy ones have 0.15 to 0.4 of it, and some lie between.", "The hybrid's gaps of these glasses can miss those of real films by about 2 eV either way. Silica's is 9.9 eV against a measured 8.9 (Afanas'ev and Stesmans, 2000).", "The quick quench leaves defects in some films, such as molecules of water, or silicon with under four anions."], "this_stack": {"electron_barrier_ev": 0.053, "hole_barrier_ev": 4.429, "r2scan_gap_at_one_k_point_ev": 0.32}, "mean_of_all_stacks": {"electron_barrier_ev": 0.632, "hole_barrier_ev": 3.848, "percent_with_a_gap": 100.0}, "partly_crystallised": false, "strongest_bragg_peak_of_the_cations": 0.218, "closest_pair_across_without_hydrogen": {"atoms": "Te–O", "angstrom": 3.04}, "hydrogens_on_no_anion": 0, "oxygens_with_two_or_more_hydrogens": 0, "quench_ps": 14.4, "structure_from_learned_potential": {"lattice_angstrom": [[12.271, 0.0, 0.0], [-6.135, 10.627, 0.0], [0.0, 0.0, 25.813]], "sites_fractional": [["Mo", 0.1571, 0.6671, 0.0644], ["Te", 0.824, 0.3325, 0.994], ["Te", 0.8237, 0.3352, 0.1337], ["Mo", 0.3245, 0.0011, 0.0638], ["Te", 0.9914, 0.6674, 0.994], ["Te", 0.9891, 0.6669, 0.1331], ["Mo", 0.1565, 0.167, 0.0637], ["Te", 0.8246, 0.8358, 0.994], ["Te", 0.8223, 0.8307, 0.1335], ["Mo", 0.3227, 0.5007, 0.0644], ["Te", 0.9883, 0.166, 0.9951], ["Te", 0.991, 0.1671, 0.1344], ["Mo", 0.4908, 0.8346, 0.0641], ["Te", 0.1556, 0.4993, 0.9948], ["Te", 0.1572, 0.5006, 0.1344], ["Mo", 0.4898, 0.3336, 0.0629], ["Te", 0.158, 0.0009, 0.9937], ["Te", 0.157, 0.0004, 0.1328], ["Mo", 0.6573, 0.6676, 0.0622], ["Te", 0.3219, 0.335, 0.9945], ["Te", 0.3236, 0.3331, 0.1329], ["Mo", 0.8242, 0.9995, 0.0655], ["Te", 0.4881, 0.6668, 0.9938], ["Te", 0.4927, 0.6693, 0.1322], ["Mo", 0.658, 0.1675, 0.0644], ["Te", 0.3241, 0.8336, 0.9948], ["Te", 0.3243, 0.8346, 0.1336], ["Mo", 0.8238, 0.5006, 0.0631], ["Te", 0.4919, 0.1664, 0.9939], ["Te", 0.4907, 0.1684, 0.1332], ["Mo", 0.9901, 0.8339, 0.0635], ["Te", 0.6567, 0.4995, 0.993], ["Te", 0.6565, 0.5015, 0.1316], ["Mo", 0.9903, 0.3337, 0.0647], ["Te", 0.6589, 0.9996, 0.996], ["Te", 0.6569, 0.0006, 0.1344], ["O", 0.9499, 0.4926, 0.7502], ["Al", 0.9471, 0.9878, 0.3058], ["O", 0.6627, 0.8892, 0.5891], ["O", 0.2256, 0.4834, 0.6009], ["O", 0.4811, 0.9281, 0.7025], ["O", 0.5105, 0.9908, 0.5978], ["O", 0.5711, 0.6698, 0.5027], ["O", 0.803, 0.7756, 0.5682], ["O", 0.8217, 0.6123, 0.7848], ["Ti", 0.1608, 0.4643, 0.5265], ["O", 0.8264, 0.8011, 0.857], ["O", 0.4113, 0.7297, 0.4156], ["O", 0.3964, 0.9097, 0.4449], ["Al", 0.4211, 0.6457, 0.8459], ["O", 0.9678, 0.5514, 0.6365], ["Al", 0.2619, 0.5704, 0.7455], ["Ti", 0.2782, 0.1634, 0.3389], ["O", 0.8103, 0.6969, 0.4679], ["Al", 0.4528, 0.3925, 0.8556], ["Ti", 0.8282, 0.9282, 0.5629], ["Al", 0.9985, 0.3921, 0.7827], ["O", 0.2291, 0.7627, 0.5303], ["Ti", 0.3761, 0.204, 0.7551], ["Al", 0.1321, 0.3999, 0.6561], ["O", 0.0749, 0.5083, 0.3672], ["Al", 0.7504, 0.1122, 0.3426], ["Al", 0.2093, 0.4317, 0.8501], ["Al", 0.7718, 0.5115, 0.4518], ["Ti", 0.1338, 0.907, 0.7289], ["O", 0.223, 0.7729, 0.624], ["O", 0.6858, 0.9916, 0.3974], ["Ti", 0.0925, 0.6768, 0.5786], ["O", 0.6441, 0.3397, 0.463], ["O", 0.2319, 0.8089, 0.8741], ["Ti", 0.9169, 0.1507, 0.6646], ["Al", 0.2876, 0.1339, 0.4479], ["O", 0.6663, 0.7464, 0.4], ["O", 0.3737, 0.4788, 0.8579], ["O", 0.159, 0.4234, 0.7835], ["O", 0.1086, 0.3006, 0.8845], ["Al", 0.7519, 0.0381, 0.4601], ["O", 0.6328, 0.4476, 0.2524], ["Ti", 0.6169, 0.3798, 0.5437], ["O", 0.308, 0.4532, 0.5004], ["Ti", 0.732, 0.449, 0.3034], ["O", 0.741, 0.382, 0.8182], ["Al", 0.9458, 0.39, 0.3307], ["O", 0.9926, 0.6651, 0.8489], ["O", 0.182, 0.3528, 0.3992], ["O", 0.4767, 0.3642, 0.7896], ["O", 0.0694, 0.3655, 0.3004], ["Al", 0.5281, 0.1509, 0.334], ["Al", 0.7898, 0.0784, 0.7574], ["O", 0.1123, 0.0925, 0.3216], ["O", 0.743, 0.056, 0.6864], ["O", 0.1147, 0.256, 0.6771], ["O", 0.0759, 0.7485, 0.7096], ["O", 0.6034, 0.3193, 0.3414], ["Ti", 0.6913, 0.2603, 0.7707], ["Ti", 0.5812, 0.3933, 0.6799], ["O", 0.3762, 0.1151, 0.3102], ["O", 0.446, 0.4979, 0.4133], ["O", 0.978, 0.0261, 0.5255], ["O", 0.0038, 0.4718, 0.8413], ["O", 0.7706, 0.5193, 0.5257], ["O", 0.6925, 0.5285, 0.3942], ["O", 0.6066, 0.0727, 0.3137], ["Al", 0.1026, 0.1386, 0.721], ["O", 0.5353, 0.1092, 0.3995], ["O", 0.6421, 0.0779, 0.7763], ["O", 0.2032, 0.2037, 0.4709], ["O", 0.8279, 0.0316, 0.3193], ["O", 0.5614, 0.7867, 0.861], ["Ti", 0.3621, 0.8354, 0.582], ["Ti", 0.1538, 0.6558, 0.8422], ["O", 0.2619, 0.5945, 0.8684], ["O", 0.4805, 0.5944, 0.5865], ["O", 0.3651, 0.5481, 0.6941], ["O", 0.6193, 0.4176, 0.6123], ["O", 0.8412, 0.2605, 0.3632], ["Al", 0.7052, 0.7548, 0.4659], ["Al", 0.8529, 0.6868, 0.5327], ["Al", 0.3717, 0.5914, 0.63], ["O", 0.3689, 0.266, 0.4049], ["O", 0.7771, 0.2733, 0.5874], ["O", 0.4231, 0.2604, 0.6902], ["O", 0.4345, 0.5136, 0.2275], ["O", 0.954, 0.953, 0.2413], ["O", 0.9039, 0.0491, 0.616], ["O", 0.3804, 0.254, 0.8898], ["O", 0.6815, 0.344, 0.7132], ["Al", 0.4602, 0.52, 0.526], ["O", 0.5587, 0.2042, 0.5471], ["Ti", 0.0372, 0.1638, 0.4877], ["O", 0.0545, 0.3024, 0.5227], ["O", 0.6412, 0.0575, 0.886], ["O", 0.4964, 0.403, 0.5194], ["Al", 0.1807, 0.4511, 0.3531], ["O", 0.0015, 0.738, 0.5558], ["Ti", 0.9279, 0.7613, 0.8226], ["Ti", 0.4657, 0.6542, 0.3701], ["O", 0.147, 0.5288, 0.6941], ["Al", 0.6991, 0.8031, 0.8287], ["O", 0.6332, 0.6741, 0.7853], ["Al", 0.9202, 0.4079, 0.6032], ["O", 0.5539, 0.8117, 0.3353], ["O", 0.8316, 0.6308, 0.3168], ["O", 0.5841, 0.5269, 0.7139], ["Al", 0.7174, 0.8848, 0.3551], ["Ti", 0.4559, 0.9965, 0.7607], ["O", 0.9409, 0.0978, 0.7329], ["Al", 0.5987, 0.9537, 0.8347], ["O", 0.8589, 0.2482, 0.7705], ["Al", 0.5054, 0.4679, 0.2724], ["O", 0.4306, 0.7553, 0.6226], ["O", 0.6658, 0.0979, 0.4951], ["O", 0.7428, 0.9054, 0.4921], ["O", 0.3557, 0.8942, 0.3473], ["O", 0.5949, 0.7792, 0.6954], ["Al", 0.7373, 0.6745, 0.3571], ["O", 0.4269, 0.7734, 0.5249], ["O", 0.3067, 0.0085, 0.7469], ["Al", 0.8937, 0.519, 0.8118], ["O", 0.3939, 0.1181, 0.4833], ["O", 0.0984, 0.0066, 0.6917], ["O", 0.4105, 0.6402, 0.7782], ["O", 0.9151, 0.5323, 0.436], ["O", 0.7335, 0.9505, 0.8036], ["O", 0.2309, 0.0201, 0.3989], ["O", 0.5774, 0.5743, 0.3268], ["Ti", 0.6452, 0.5261, 0.7913], ["Al", 0.2701, 0.8985, 0.4027], ["Al", 0.0396, 0.5932, 0.6988], ["O", 0.9686, 0.3205, 0.6419], ["Ti", 0.5858, 0.8982, 0.6622], ["O", 0.9104, 0.1294, 0.4459], ["O", 0.205, 0.668, 0.778], ["Al", 0.5196, 0.6338, 0.7304], ["Al", 0.0698, 0.5847, 0.4253], ["O", 0.18, 0.568, 0.4698], ["Al", 0.2965, 0.3669, 0.4405], ["O", 0.0366, 0.5016, 0.5547], ["Al", 0.5432, 0.7527, 0.5561], ["O", 0.2244, 0.1869, 0.7665], ["Al", 0.3103, 0.7461, 0.4705], ["Ti", 0.4858, 0.9095, 0.3808], ["O", 0.5124, 0.1723, 0.7796], ["O", 0.8339, 0.8393, 0.3371], ["Ti", 0.6436, 0.1301, 0.5655], ["O", 0.1738, 0.7471, 0.4246], ["O", 0.8583, 0.4259, 0.2869], ["O", 0.3305, 0.562, 0.3316], ["O", 0.4405, 0.902, 0.8156], ["O", 0.4004, 0.3459, 0.3158], ["Ti", 0.5142, 0.4176, 0.3757], ["O", 0.0428, 0.8926, 0.7884], ["Ti", 0.5525, 0.1663, 0.4656], ["O", 0.6125, 0.5132, 0.8587], ["H", 0.8765, 0.6863, 0.2883], ["H", 0.055, 0.2846, 0.2893], ["H", 0.3834, 0.5447, 0.2424], ["H", 0.0371, 0.9893, 0.227], ["H", 0.4074, 0.1937, 0.8847], ["H", 0.7249, 0.1281, 0.8874], ["H", 0.3164, 0.862, 0.8598], ["H", 0.1162, 0.2268, 0.8804]]}, "structure_after_r2scan": {"lattice_angstrom": [[12.271, 0.0, 0.0], [-6.135, 10.627, 0.0], [0.0, 0.0, 25.813]], "sites_fractional": [["Mo", 0.0339, 0.5962, 0.0656], ["Te", 0.7008, 0.2627, 0.9954], ["Te", 0.7006, 0.2619, 0.1355], ["Mo", 0.2015, 0.9276, 0.0649], ["Te", 0.8671, 0.5959, 0.9954], ["Te", 0.8675, 0.5962, 0.1355], ["Mo", 0.035, 0.0976, 0.0657], ["Te", 0.7006, 0.7622, 0.9951], ["Te", 0.7013, 0.7629, 0.1362], ["Mo", 0.2, 0.4276, 0.0653], ["Te", 0.8679, 0.0959, 0.996], ["Te", 0.867, 0.0952, 0.1355], ["Mo", 0.3648, 0.7633, 0.0649], ["Te", 0.0328, 0.4282, 0.996], ["Te", 0.0333, 0.4282, 0.1351], ["Mo", 0.3662, 0.2607, 0.0654], ["Te", 0.033, 0.9286, 0.996], ["Te", 0.0351, 0.9288, 0.1335], ["Mo", 0.5352, 0.598, 0.0658], ["Te", 0.202, 0.2617, 0.996], ["Te", 0.2016, 0.2631, 0.136], ["Mo", 0.7007, 0.9278, 0.0654], ["Te", 0.368, 0.5963, 0.9964], ["Te", 0.3655, 0.5979, 0.1337], ["Mo", 0.5356, 0.0965, 0.0653], ["Te", 0.1979, 0.7603, 0.995], ["Te", 0.2, 0.7624, 0.1355], ["Mo", 0.7022, 0.4288, 0.0656], ["Te", 0.3685, 0.0954, 0.9957], ["Te", 0.368, 0.0945, 0.1348], ["Mo", 0.865, 0.7608, 0.0654], ["Te", 0.5345, 0.4298, 0.9968], ["Te", 0.5335, 0.4276, 0.1338], ["Mo", 0.8662, 0.2617, 0.0656], ["Te", 0.5335, 0.9282, 0.9955], ["Te", 0.5331, 0.9284, 0.1348], ["O", 0.98, 0.5184, 0.7479], ["Al", 0.9738, 0.9878, 0.3136], ["O", 0.6915, 0.8907, 0.59], ["O", 0.2505, 0.4985, 0.601], ["O", 0.5099, 0.9432, 0.7021], ["O", 0.5471, 0.0024, 0.5995], ["O", 0.5943, 0.6787, 0.5044], ["O", 0.8273, 0.7838, 0.5508], ["O", 0.8563, 0.6435, 0.7859], ["Ti", 0.1911, 0.48, 0.527], ["O", 0.858, 0.8262, 0.8575], ["O", 0.4359, 0.7463, 0.4156], ["O", 0.429, 0.932, 0.4436], ["Al", 0.4496, 0.6656, 0.8462], ["O", 0.9986, 0.5752, 0.6342], ["Al", 0.2913, 0.5892, 0.7448], ["Ti", 0.3062, 0.1771, 0.3368], ["O", 0.8413, 0.7313, 0.4522], ["Al", 0.4789, 0.4116, 0.8573], ["Ti", 0.8535, 0.938, 0.5612], ["Al", 0.0284, 0.4163, 0.7812], ["O", 0.2611, 0.7853, 0.5287], ["Ti", 0.4086, 0.2288, 0.7548], ["Al", 0.1495, 0.4147, 0.6541], ["O", 0.1005, 0.5198, 0.3667], ["Al", 0.7789, 0.1195, 0.3391], ["Al", 0.2359, 0.4514, 0.8495], ["Al", 0.7864, 0.479, 0.4486], ["Ti", 0.1674, 0.9316, 0.7289], ["O", 0.2496, 0.785, 0.6217], ["O", 0.7134, 0.0072, 0.3971], ["Ti", 0.1183, 0.6939, 0.574], ["O", 0.6676, 0.3217, 0.4672], ["O", 0.2675, 0.8378, 0.868], ["Ti", 0.942, 0.1643, 0.662], ["Al", 0.3054, 0.1444, 0.4462], ["O", 0.6727, 0.7527, 0.4037], ["O", 0.4012, 0.4994, 0.8574], ["O", 0.1878, 0.4451, 0.7821], ["O", 0.123, 0.3174, 0.8782], ["Al", 0.7719, 0.055, 0.4607], ["O", 0.6755, 0.4863, 0.2536], ["Ti", 0.6442, 0.3863, 0.5433], ["O", 0.3333, 0.4625, 0.5013], ["Ti", 0.7656, 0.4839, 0.3066], ["O", 0.7686, 0.4138, 0.8119], ["Al", 0.9738, 0.4088, 0.3261], ["O", 0.0259, 0.6896, 0.849], ["O", 0.2032, 0.3659, 0.3992], ["O", 0.5053, 0.3843, 0.7909], ["O", 0.1009, 0.391, 0.296], ["Al", 0.5604, 0.1725, 0.3321], ["Al", 0.8195, 0.1002, 0.7565], ["O", 0.1387, 0.1075, 0.3212], ["O", 0.7708, 0.074, 0.6837], ["O", 0.1363, 0.2729, 0.675], ["O", 0.1109, 0.775, 0.7069], ["O", 0.6357, 0.3389, 0.339], ["Ti", 0.7247, 0.2852, 0.7673], ["Ti", 0.6155, 0.4164, 0.678], ["O", 0.4066, 0.1311, 0.309], ["O", 0.467, 0.5098, 0.4145], ["O", 0.0016, 0.0438, 0.5237], ["O", 0.0315, 0.4957, 0.8388], ["O", 0.7871, 0.5319, 0.5146], ["O", 0.7109, 0.5254, 0.4002], ["O", 0.6263, 0.0763, 0.3167], ["Al", 0.1296, 0.1568, 0.7191], ["O", 0.5535, 0.1273, 0.3975], ["O", 0.6748, 0.1035, 0.7724], ["O", 0.2235, 0.2166, 0.469], ["O", 0.8484, 0.0307, 0.3168], ["O", 0.5911, 0.807, 0.8603], ["Ti", 0.3898, 0.8483, 0.5818], ["Ti", 0.1868, 0.6811, 0.8406], ["O", 0.2893, 0.6156, 0.8663], ["O", 0.5022, 0.598, 0.5873], ["O", 0.3954, 0.5647, 0.6954], ["O", 0.651, 0.4396, 0.6096], ["O", 0.8693, 0.2712, 0.3542], ["Al", 0.7268, 0.7739, 0.4686], ["Al", 0.8816, 0.6986, 0.515], ["Al", 0.397, 0.6011, 0.631], ["O", 0.3906, 0.2768, 0.403], ["O", 0.7948, 0.3124, 0.5804], ["O", 0.4583, 0.285, 0.6896], ["O", 0.4674, 0.5438, 0.2319], ["O", 0.9598, 0.8836, 0.2654], ["O", 0.9305, 0.0581, 0.6156], ["O", 0.3898, 0.2712, 0.8882], ["O", 0.7149, 0.3605, 0.7072], ["Al", 0.4873, 0.526, 0.5261], ["O", 0.5614, 0.2033, 0.5521], ["Ti", 0.0599, 0.1831, 0.4876], ["O", 0.0823, 0.3179, 0.5273], ["O", 0.682, 0.0818, 0.8851], ["O", 0.5243, 0.4092, 0.5172], ["Al", 0.2051, 0.4624, 0.3514], ["O", 0.025, 0.7451, 0.5434], ["Ti", 0.9633, 0.7889, 0.8251], ["Ti", 0.4898, 0.6661, 0.3728], ["O", 0.174, 0.5461, 0.6925], ["Al", 0.7295, 0.8234, 0.8283], ["O", 0.6619, 0.6911, 0.7866], ["Al", 0.9445, 0.4304, 0.6007], ["O", 0.5788, 0.8253, 0.3356], ["O", 0.8664, 0.66, 0.3297], ["O", 0.6173, 0.5454, 0.7148], ["Al", 0.74, 0.8922, 0.3581], ["Ti", 0.4912, 0.0211, 0.7595], ["O", 0.9668, 0.1138, 0.7306], ["Al", 0.6303, 0.9722, 0.8365], ["O", 0.8903, 0.2722, 0.767], ["Al", 0.5416, 0.4957, 0.2735], ["O", 0.4589, 0.7654, 0.6211], ["O", 0.6791, 0.1022, 0.4985], ["O", 0.7658, 0.925, 0.4919], ["O", 0.3765, 0.9022, 0.3458], ["O", 0.6245, 0.795, 0.6956], ["Al", 0.7814, 0.6951, 0.3782], ["O", 0.4522, 0.7842, 0.525], ["O", 0.341, 0.0332, 0.7459], ["Al", 0.9263, 0.5469, 0.8103], ["O", 0.4018, 0.1179, 0.4841], ["O", 0.128, 0.0259, 0.6899], ["O", 0.4399, 0.6606, 0.7783], ["O", 0.9412, 0.5339, 0.4362], ["O", 0.761, 0.9698, 0.8016], ["O", 0.2551, 0.0322, 0.3964], ["O", 0.6109, 0.5862, 0.3323], ["Ti", 0.6781, 0.5442, 0.794], ["Al", 0.2955, 0.9122, 0.4016], ["Al", 0.0728, 0.6185, 0.697], ["O", 0.9871, 0.3339, 0.6367], ["Ti", 0.6147, 0.9137, 0.662], ["O", 0.9294, 0.159, 0.4499], ["O", 0.2354, 0.6892, 0.7755], ["Al", 0.5498, 0.6512, 0.732], ["Al", 0.0985, 0.5968, 0.4249], ["O", 0.2096, 0.5828, 0.4699], ["Al", 0.3188, 0.3794, 0.4397], ["O", 0.065, 0.5212, 0.5529], ["Al", 0.564, 0.7578, 0.5585], ["O", 0.2542, 0.2078, 0.763], ["Al", 0.3396, 0.7637, 0.4695], ["Ti", 0.5133, 0.9252, 0.3748], ["O", 0.5469, 0.1973, 0.777], ["O", 0.8706, 0.8643, 0.3585], ["Ti", 0.6644, 0.1519, 0.5674], ["O", 0.203, 0.7605, 0.425], ["O", 0.8899, 0.459, 0.2881], ["O", 0.3575, 0.5727, 0.3329], ["O", 0.4764, 0.9298, 0.8152], ["O", 0.431, 0.3636, 0.3141], ["Ti", 0.537, 0.431, 0.3745], ["O", 0.0776, 0.917, 0.7884], ["Ti", 0.5542, 0.1467, 0.4663], ["O", 0.6415, 0.529, 0.8603], ["H", 0.9063, 0.7253, 0.3031], ["H", 0.0934, 0.3275, 0.2723], ["H", 0.3971, 0.5479, 0.2462], ["H", 0.0092, 0.9042, 0.2345], ["H", 0.4162, 0.2104, 0.8927], ["H", 0.7629, 0.1134, 0.9007], ["H", 0.3528, 0.8881, 0.8536], ["H", 0.1394, 0.2501, 0.8852]]}, "definitions": "The barrier for holes is the channel's valence edge less the insulator's, and that for electrons is the insulator's conduction edge less the channel's. By our own rule, the glass's valence edge passes over one filled level for every 20 anions, which in oxides usually puts it 0.2 to 0.7 eV under the highest, and with nitrogen can put it further. Its conduction edge passes over up to as many empty levels that are spread over fewer than ten atoms.", "run_times": ["r²SCAN and HSE06 on the channel in our DFT code, 2 runs (3 to 12 atoms): 17 to 235 s each on 16 vCPUs (AMD EPYC, Intel Xeon).", "melt, quench and vibrations of the glass with PET-MAD, 6 runs (116 atoms): 2,642 to 3,675 s each on 4 vCPUs (AMD EPYC).", "r²SCAN relaxation of the glass in our DFT code, 6 runs (116 atoms): 158 to 396 s each on 16 vCPUs (AMD EPYC, Intel Xeon).", "levels of the glass in our DFT code, once with HSE06 and twice with dielectric-dependent PBE0, 6 runs (116 atoms): 231 to 496 s each on 16 vCPUs (AMD EPYC, Intel Xeon).", "melt and quench of the film with PET-MAD, 16 runs (166 atoms): 1,756 to 3,753 s each on 4 vCPUs (AMD EPYC, Intel Xeon).", "relaxation of the sheet on the film with PET-MAD and D3, 16 runs (202 atoms): 472 to 1,254 s each on 4 vCPUs (AMD EPYC).", "r²SCAN+rVV10 relaxation of the stack in our DFT code, 16 runs (202 atoms): 132 to 558 s each on 16 vCPUs (AMD EPYC, Intel Xeon)."]}